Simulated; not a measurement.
{"formula": "Ge5Si11", "space_group": "Cm", "property": "point defect", "of": {"defect": "Sb on Ge's site", "site": ["Ge", "2a", 0.8702, 0, 0.0582]}, "method": {"name": "HSE06 supercell at one k-point, with the atoms held where r²SCAN left them after a search in PBEsol, and corrected for its size", "program": "VASP 6.6.1, with our DFT code for the band gap and the permittivities, and pydefect 0.10.1 for the correction"}, "notes": ["Only the nearest neighbours are listed, so longer bonds may be left out.", "A shallow level's depth isn't the hybrid's own, since the model takes its mass and permittivity from the study in r²SCAN."], "caution": "Some of these results are doubtful; see the notes after them.", "values": {"host_band_gap_eV": 1.05, "stable_charges": [1, 0], "transition_levels": [{"charges": "+1/0", "above_valence_band_eV": 1.02, "below_conduction_band_eV": 0.03, "kind": "shallow donor"}]}, "structure": {"cell": {"a": 27.809, "b": 3.895, "c": 13.492, "beta": 113.83}, "sites": [["Ge", "2a", 0, 0, 0], ["Ge", "2a", 0.028, 0, 0.3565], ["Ge", "2a", 0.1241, 0, 0.4375], ["Ge", "2a", 0.4036, 0, 0.1725], ["Ge", "2a", 0.528, 0, 0.6073], ["Ge", "2a", 0.6534, 0, 0.0443], ["Ge", "2a", 0.7478, 0, 0.6263], ["Ge", "2a", 0.7795, 0, 0.4808], ["Ge", "2a", 0.8702, 0, 0.0582], ["Ge", "2a", 0.9038, 0, 0.9169], ["Si", "2a", 0.0295, 0, 0.8557], ["Si", "2a", 0.1222, 0, 0.9321], ["Si", "2a", 0.1537, 0, 0.7935], ["Si", "2a", 0.1549, 0, 0.2944], ["Si", "2a", 0.2475, 0, 0.3697], ["Si", "2a", 0.2467, 0, 0.8731], ["Si", "2a", 0.279, 0, 0.2312], ["Si", "2a", 0.2797, 0, 0.7366], ["Si", "2a", 0.372, 0, 0.3137], ["Si", "2a", 0.3721, 0, 0.8071], ["Si", "2a", 0.4039, 0, 0.6694], ["Si", "2a", 0.497, 0, 0.7498], ["Si", "2a", 0.4976, 0, 0.2463], ["Si", "2a", 0.5304, 0, 0.1109], ["Si", "2a", 0.623, 0, 0.1881], ["Si", "2a", 0.6228, 0, 0.6863], ["Si", "2a", 0.6539, 0, 0.5482], ["Si", "2a", 0.7482, 0, 0.1236], ["Si", "2a", 0.7762, 0, 0.9805], ["Si", "2a", 0.8741, 0, 0.5619], ["Si", "2a", 0.9033, 0, 0.4206], ["Si", "2a", 0.9959, 0, 0.4966]], "relaxed_in": "r²SCAN", "starting_structure": "a calculated one from the Open Quantum Materials Database"}, "ground_state": {"method": "r²SCAN", "program": "our DFT code", "energy_above_hull_meV_per_atom": 7, "magnetic_order": "none"}, "notes_on_the_results": {"notes": ["Charges from +1 to −1 were calculated, in a supercell of 96 atoms whose images lie 11.7 Å apart. There, at one mean-value k-point, away from Γ, VASP relaxed twelve defect structures with PBEsol, and then, with r²SCAN, the best at each charge that the defect held. A relaxation stops, often at its first step in the second functional, once it is predicted to gain under 4 meV more in the first or 8 meV in the second, and that gain is counted. One that runs out of steps may have up to 50 meV left. The size correction (after Kumagai and Oba) uses a static permittivity of 12.6 to 12.7 by axis. Of three sites it is on the one that is lowest at a charge of +1, by 0.04 and 0.06 eV in PBEsol. Its other charges were started only there, and on another site its levels may differ. Of the ten sites that Ge has, only three were calculated.", "VASP then ran HSE06 on two of the defect's structures and on the perfect cell, with the atoms held. Those are the states that were stable in r²SCAN or might become so, and the hybrid hasn't tested any other charge. The valence-band top is the perfect cell's highest level, moved by r²SCAN's step from its k-point to the true top, and the gap of 1.0 eV is HSE06's by our DFT code.", "As the Fermi level rises through the gap, the defect's charge goes from +1 to 0. (+1/0) is shallow: no deeper state of its electron was found, and a hydrogen-like model with a calculated band mass of 0.31 free-electron masses binds it by roughly 0.027 eV. No negative state was found to be stable in the gap.", "Counting from the valence-band top, the study from r²SCAN's energies, in the same gap, has (+1/0) shallow, about 0.027 eV from the conduction-band bottom by a hydrogen-like model.", "At a charge of +1, it has 1 Si at 2.56 Å and 3 Ge at 2.60 Å, where Ge had 1 Si at 2.39 Å and 3 Ge at 2.43 Å.", "In HSE06 some of the charge is in a band at a charge of 0, so that state is left out.", "At a charge of −1 the extra electrons spread widely from each of the search's usual starting structures that settled in PBEsol, whose conduction band lies too low. So four distorted starting structures were relaxed again at a k-point where that band lies 0.18 eV higher. None gave a settled structure with those electrons localised in the gap. A DX centre isn't ruled out.", "These further numbers aren't settled. A state at a charge of 0 isn't counted, since some of the charge is in a band. If it is counted, then by HSE06's own states, at +1 and 0, (+1/0) lies 0.00 eV inside the conduction band. The energy of so spread an electron depends on the cell. At its one k-point, the perfect crystal's lowest empty level lies 0.23 eV above the conduction-band bottom, and the electron gains up to 0.07 eV by exchange with itself.", "The remaining notes are on the crystal's structure and ground state.", "At its size, the gap in r²SCAN is typically 20 to 40% too narrow, by our tests, and can be under half the real one."], "on_the_method": {"known_error": "Twenty donors' levels were 0.13 eV from measured ones on average, but the eight deeper than 0.1 eV were 0.3 off and the worst 1.2."}}, "run_times": {"this_property": ["Our DFT code, r²SCAN single point (32 atoms, 20 k-points): 22 s on 4 vCPUs (AMD EPYC).", "Our DFT code, HSE06 single point with band energies (32 atoms, 20 k-points, bands at 3 k-points): 5.2 min on 32 vCPUs (AMD EPYC).", "Our DFT code, r²SCAN single point with band energies (32 atoms, 48 k-points, bands at 4 k-points): 17 s on 16 vCPUs (AMD EPYC).", "Our DFT code, r²SCAN DFPT Γ-point phonons, permittivity and Born charges with their ground state (32 atoms, 80 k-points, further k-points of its own for the field's response): 23 min on 16 vCPUs (AMD EPYC).", "pydefect, finite-size charge corrections, 12 runs: 2 to 4 s each on 4 vCPUs (AMD EPYC), summing to 35 s.", "Its runs, timed or not, include those on the perfect crystal, and the semilocal search for the defect's structures."]}}